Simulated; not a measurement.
{"formula": "C6H7ClCoN2O3", "space_group": "P2_1/c", "property": "one free layer's structure and bands, and the energy to peel it off the crystal", "method": {"name": "r²SCAN+rVV10, with HSE06 for the gap that is marked so", "program": "dft", "known_error": "Layers with moments or a Hubbard U are all but untested against measurement, and in our tests of r²SCAN+rVV10 on others its exfoliation energies lay within the wide scatter of measurements for three crystals and 35% under the one measurement for a fourth, the gaps of 11 monolayers were on average a fifth narrower than tunnelling spectra give on a substrate (which itself narrows them), and the ionisation energies of three dichalcogenides were within 0.15 eV of the usual values on a substrate, so that with the narrow gaps their affinities came out 0.4 to 0.6 eV too large, while wide-gap BN's ionisation energy was 1.5 eV too small. Those tests were all without HSE06."}, "notes": ["Energies are for each Å² that the layer has in the crystal.", "The layers touch through hydrogen atoms and may be held by hydrogen bonds, which hold none of the crystals in our tests.", "X lies along the layer's a, and Y along its b.", "The layer's values leave out spin–orbit coupling.", "The free layer keeps the order of spins that it has within the crystal, and no other was tried.", "The shortest contact between the crystal's layers is H–Cl.", "The layer was relaxed with about 14 Å of vacuum between its images, keeping its symmetry, and wasn't tested for distortions or unstable vibrations. Its cell is converged to about 0.3% by its stress, with any steps made between relaxations in fixed cells.", "The space group and the ground state are the bulk crystal's, as are the sizes of the errors in the later notes, though their warnings about the method hold for the layer too.", "The remaining notes are on the crystal's structure and ground state.", "Without a U, the gap in r²SCAN+rVV10 of a compound with moments on an open d shell can be several times too narrow.", "r²SCAN+rVV10 can choose the wrong magnetic order, or give one to a crystal that really has none."], "caution": "Some of these results are doubtful; see the notes after them.", "structure": {"free_layer": {"layer_group_in_its_standard_setting": "p2_1/b11", "cell": {"a": 10.618, "b": 13.792, "gamma": 90.0}, "columns": ["element", "x", "y", "height_Å", "moment_within_its_sphere_μB"], "atoms": [["Co", 0.7146, 0.6883, -0.528, 2.56], ["Co", 0.7854, 0.1883, -0.528, -2.56], ["Co", 0.2146, 0.8117, 0.528, 2.56], ["Co", 0.2854, 0.3117, 0.528, -2.56], ["C", 0.0731, 0.7849, -2.364, 0.0], ["C", 0.4269, 0.2849, -2.364, 0.0], ["C", 0.6468, 0.0006, -0.978, 0.0], ["C", 0.8532, 0.5006, -0.978, 0.0], ["C", 0.6249, 0.9014, -0.952, 0.0], ["C", 0.875, 0.4014, -0.952, 0.0], ["C", 0.0823, 0.1917, -0.415, 0.0], ["C", 0.4177, 0.6917, -0.415, 0.0], ["C", 0.1663, 0.0217, -0.102, 0.0], ["C", 0.3337, 0.5217, -0.102, 0.0], ["C", 0.1839, 0.1211, -0.047, 0.01], ["C", 0.3161, 0.6211, -0.047, -0.01], ["C", 0.6839, 0.3789, 0.047, 0.01], ["C", 0.8161, 0.8789, 0.047, -0.01], ["C", 0.6663, 0.4783, 0.102, 0.0], ["C", 0.8337, 0.9783, 0.102, 0.0], ["C", 0.5823, 0.3083, 0.415, 0.0], ["C", 0.9177, 0.8083, 0.415, 0.0], ["C", 0.1249, 0.5986, 0.952, 0.0], ["C", 0.3751, 0.0986, 0.952, 0.0], ["C", 0.1468, 0.4994, 0.978, 0.0], ["C", 0.3532, 0.9994, 0.978, 0.0], ["C", 0.5731, 0.7151, 2.364, 0.0], ["C", 0.9269, 0.2151, 2.364, 0.0], ["O", 0.1741, 0.8337, -1.681, 0.01], ["O", 0.3259, 0.3337, -1.681, -0.01], ["O", 0.5245, 0.6578, -0.659, 0.03], ["O", 0.9755, 0.1578, -0.659, -0.03], ["O", 0.1135, 0.2801, -0.394, -0.04], ["O", 0.3865, 0.7801, -0.394, 0.04], ["O", 0.6135, 0.2199, 0.394, -0.04], ["O", 0.8865, 0.7199, 0.394, 0.04], ["O", 0.0245, 0.8422, 0.659, 0.03], ["O", 0.4755, 0.3422, 0.659, -0.03], ["O", 0.6741, 0.6663, 1.681, 0.01], ["O", 0.8259, 0.1663, 1.681, -0.01], ["N", 0.7093, 0.8402, -0.435, 0.03], ["N", 0.7907, 0.3402, -0.435, -0.03], ["N", 0.7498, 0.0395, -0.425, -0.03], ["N", 0.7502, 0.5395, -0.425, 0.03], ["N", 0.2498, 0.4605, 0.425, -0.03], ["N", 0.2502, 0.9605, 0.425, 0.03], ["N", 0.2093, 0.6598, 0.435, 0.03], ["N", 0.2907, 0.1598, 0.435, -0.03], ["H", 0.0918, 0.7809, -3.434, 0.0], ["H", 0.4082, 0.2809, -3.434, 0.0], ["H", 0.5122, 0.3269, -2.212, 0.0], ["H", 0.9878, 0.8269, -2.212, 0.0], ["H", 0.2464, 0.3105, -2.014, 0.0], ["H", 0.2536, 0.8105, -2.014, 0.0], ["H", 0.0582, 0.7122, -1.961, 0.0], ["H", 0.4418, 0.2122, -1.961, 0.0], ["H", 0.5822, 0.0504, -1.457, 0.0], ["H", 0.9177, 0.5504, -1.457, 0.0], ["H", 0.5392, 0.87, -1.341, 0.0], ["H", 0.9608, 0.37, -1.341, 0.0], ["H", 0.0839, 0.9906, -0.565, 0.0], ["H", 0.4161, 0.4906, -0.565, 0.0], ["H", 0.5839, 0.5094, 0.565, 0.0], ["H", 0.9161, 0.0094, 0.565, 0.0], ["H", 0.0392, 0.63, 1.341, 0.0], ["H", 0.4608, 0.13, 1.341, 0.0], ["H", 0.0822, 0.4496, 1.457, 0.0], ["H", 0.4178, 0.9496, 1.457, 0.0], ["H", 0.5583, 0.7878, 1.961, 0.0], ["H", 0.9417, 0.2878, 1.961, 0.0], ["H", 0.7464, 0.1895, 2.014, 0.0], ["H", 0.7536, 0.6895, 2.014, 0.0], ["H", 0.0122, 0.1731, 2.212, 0.0], ["H", 0.4878, 0.6731, 2.212, 0.0], ["H", 0.5918, 0.7191, 3.434, 0.0], ["H", 0.9082, 0.2191, 3.434, 0.0], ["Cl", 0.7267, 0.1966, -2.708, -0.09], ["Cl", 0.7733, 0.6966, -2.708, 0.09], ["Cl", 0.2267, 0.3034, 2.708, -0.09], ["Cl", 0.2733, 0.8034, 2.708, 0.09]], "relaxed_in": "r²SCAN+rVV10"}, "bulk_crystal": {"cell": {"a": 7.282, "b": 9.943, "c": 12.873, "beta": 120.11}, "sites": [["Co", "4e", 0.1529, 0.2015, 0.2673], ["C", "4e", 0.1574, 0.5943, 0.7942], ["C", "4e", 0.1652, 0.6184, 0.1418], ["C", "4e", 0.2457, 0.6058, 0.4749], ["C", "4e", 0.2678, 0.6977, 0.8902], ["C", "4e", 0.4412, 0.6334, 0.5757], ["C", "4e", 0.468, 0.6747, 0.9877], ["O", "4e", 0.0529, 0.1353, 0.392], ["O", "4e", 0.0376, 0.115, 0.7775], ["O", "4e", 0.2628, 0.0055, 0.2949], ["N", "4e", 0.1567, 0.6919, 0.3827], ["N", "4e", 0.4467, 0.2434, 0.9177], ["H", "4e", 0.123, 0.1849, 0.4689], ["H", "4e", 0.1761, 0.5813, 0.0651], ["H", "4e", 0.1594, 0.5147, 0.4688], ["H", "4e", 0.2319, 0.5432, 0.2125], ["H", "4e", 0.2544, 0.7121, 0.1749], ["H", "4e", 0.4417, 0.0878, 0.5102], ["H", "4e", 0.4939, 0.0673, 0.847], ["Cl", "4e", 0.286, 0.2359, 0.1363]], "relaxed_in": "r²SCAN+rVV10", "starting_structure": "a measured one from the Crystallography Open Database"}}, "values": {"exfoliation_energy_meV_per_Å2": 28.2, "exfoliation_energy_meV_per_atom": 48, "exfoliation_energy_without_relaxing_the_layer_meV_per_Å2": 35.7, "layer_band_gap_eV": 1.3, "layer_gap_is_direct": null, "layer_least_direct_gap_eV": 1.32, "layer_least_direct_gap_at": "X", "layer_band_gap_hse06_eV": 2.73, "layer_ionisation_energy_eV": 5.51, "layer_electron_affinity_eV": 4.2, "layer_magnetic_order": "antiferromagnetic", "layer_thickness_between_outermost_nuclei_Å": 6.87, "layer_strain_when_freed_percent": {"least": 0.1, "greatest": 6.8}, "layer_spacing_in_the_crystal_Å": 5.89, "shortest_contact_between_layers_Å": 2.03}, "ground_state": {"method": "r²SCAN+rVV10", "program": "dft", "energy_above_hull_meV_per_atom": 227, "magnetic_order": "antiferromagnetic"}, "notes_on_the_results": {"notes": ["The layer changes its shape when it's freed, with atoms moving by up to 2.0 Å.", "The crystal's layers may have a better stacking, from which peeling would take more, but the search for it didn't settle.", "The layer's gap comes out indirect, with its valence top at Y and its conduction bottom at X, but by under 0.1 eV, too little for the method to settle.", "In HSE06, by the DFT code, at the same positions and without spin–orbit coupling, the layer's gap is 2.73 eV. The crystal's gap in HSE06 is 3.17 eV."]}, "run_times": {"this_property": ["r²SCAN+rVV10 single point, 19 runs (spin-polarised): from 49 s (80 atoms, 6 k-points, cell with vacuum) to 6.1 min (160 atoms, 18 k-points) on 16 vCPUs (AMD EPYC), summing to 55 min.", "r²SCAN+rVV10 relaxation in a fixed cell, 8 runs (80 atoms, 6 k-points, spin-polarised, cell with vacuum): from 96 s (8 steps) to 5.7 min (28 steps) on 16 vCPUs (AMD EPYC), summing to 19 min.", "r²SCAN+rVV10 single point with band energies, 3 runs (80 atoms, 6 k-points, spin-polarised, cell with vacuum): from 2.5 min (bands at 18 k-points) to 4.1 min (bands at 33 k-points) on 16 vCPUs (AMD EPYC), summing to 10 min.", "HSE06 single point with band energies, 2 runs (spin-polarised): 2.5 min (80 atoms, 2 k-points, bands at 2 k-points, cell with vacuum) and 2.9 min (160 atoms, 4 k-points, bands at 3 k-points) on 32 vCPUs (AMD EPYC).", "Together these used 25 vCPU-hours."]}}